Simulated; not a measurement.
{"formula": "La2GeMoO8", "space_group": "I-4", "property": "dielectric response", "method": {"name": "r²SCAN perturbation theory, at 0 K", "program": "dft", "known_error": "In our tests against measurements, in r²SCAN, electronic permittivities under 5, in transition metals' compounds, were typically 10% off (4 crystals), and static ones under 20 were 4% off (85, mostly measured at room temperature)."}, "notes": ["The indices and the reflectance, at normal incidence, hold well below the gap and above the vibrations, and the polarisability is by Clausius and Mossotti's relation. A single permittivity is a mean over directions, and the single index and the reflectance follow from the mean electronic permittivity. The principal indices are listed lowest first, and the birefringence is their spread.", "Tensors have x along a and y in the plane of a and b, and a Born tensor is that of the atom at its site's listed position, with a row for each direction of the field. An element's sites are numbered in the structure's order.", "The listed frequencies are harmonic, at Γ and transverse, with each degenerate set given once. Stability away from Γ wasn't calculated.", "The static permittivity is for a cell that keeps its shape, so it leaves out any part from a piezoelectric strain.", "The remaining notes are on the crystal's structure and ground state.", "The gap in r²SCAN is typically 20 to 30% too narrow, by our tests."], "values": {"static_permittivity": 16.4, "electronic_permittivity": 4.29, "ionic_permittivity": 12.2, "refractive_index": 2.07, "principal_refractive_indices": [2.039, 2.085, 2.085], "birefringence": 0.046, "reflectance_below_the_gap": 0.121, "electronic_polarisability_Å3_per_formula_unit": 20.4, "static_permittivity_tensor": [[17.5, 0, 0], [0, 17.5, 0], [0, 0, 14.3]], "electronic_permittivity_tensor": [[4.35, 0, 0], [0, 4.35, 0], [0, 0, 4.16]], "born_charges_e": [{"site": "La1", "mean": 4.54, "tensor": [[4.45, -0.38, 0], [0.38, 4.45, 0], [0, 0, 4.74]]}, {"site": "La2", "mean": 4.47, "tensor": [[4.61, 0.11, 0], [-0.11, 4.61, 0], [0, 0, 4.21]]}, {"site": "Ge", "mean": 3.55, "tensor": [[3.53, 0.15, 0], [-0.15, 3.53, 0], [0, 0, 3.6]]}, {"site": "Mo", "mean": 5.29, "tensor": [[5.66, 0.13, 0], [-0.13, 5.66, 0], [0, 0, 4.57]]}, {"site": "O1", "mean": -2.19, "tensor": [[-1.79, 1.04, -0.28], [1.01, -2.84, 1.12], [-0.2, 0.99, -1.93]]}, {"site": "O2", "mean": -2.28, "tensor": [[-2.15, 0.45, 0.05], [0.48, -2.34, -0.41], [-0.02, -0.54, -2.35]]}], "infrared_active_frequencies_cm-1": [76, 110, 131, 158, 165, 178, 207, 265, 279, 336, 339, 403, 406, 425, 638, 648, 780, 805], "permittivity_that_each_adds": [0.15, 1.13, 2.75, 1.67, 1.9, 0.03, 1.16, 0.55, 0.06, 1.0, 0.02, 0.01, 0.26, 0.16, 0.19, 0.41, 0.58, 0.14], "other_optical_frequencies_cm-1": [218, 258, 320, 465, 722, 901], "highest_polar_longitudinal_frequency_cm-1": 884}, "structure": {"cell": {"a": 5.292, "c": 11.701}, "sites": [["La", "2a", 0, 0, 0], ["La", "2c", 0, 0.5, 0.25], ["Ge", "2b", 0, 0, 0.5], ["Mo", "2d", 0, 0.5, 0.75], ["O", "8g", 0.14, 0.2511, 0.8292], ["O", "8g", 0.1505, 0.7625, 0.4162]], "relaxed_in": "r²SCAN", "starting_structure": "a guess, made by putting other elements into another crystal's structure, and relaxing or resizing it with learned potentials"}, "ground_state": {"method": "r²SCAN", "program": "dft", "energy_above_hull_meV_per_atom": 0, "magnetic_order": "none"}, "notes_on_the_results": {"notes": ["Of the 12.2 that the ions add to the mean permittivity, 2.75 comes from the vibration at 131 cm⁻¹ (kinetic energy 61% O and 37% La), 1.90 from that at 165 cm⁻¹ (43% La, 30% Ge and 25% O) and 1.67 from that at 158 cm⁻¹ (36% O, 30% La and 29% Mo). The lowest vibration that adds 0.1 or more is at 76 cm⁻¹ (50% Mo, 22% O and 20% La), and adds 0.15. The polar vibrations' mean frequency, weighted by what each adds and taken over inverse squares, is 161 cm⁻¹.", "The lowest optical vibration's kinetic energy is 50% Mo, 22% O and 20% La, and the highest one's 100% O."]}, "run_times": {"this_property": ["r²SCAN DFPT Γ-point phonons, permittivity and Born charges with their ground state (12 atoms, 5×5×5 k-mesh, further k-points of its own for the field's response): 31 s on 16 vCPUs (AMD EPYC)."]}}